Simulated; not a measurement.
{"material": "amorphous SiO₂/largely crystalline HfO₂ with an oxide layer of Dy, at 3.6×10¹⁴ cations/cm²", "family": "thinner and thicker dipole layers between amorphous silica and largely crystalline hafnia", "design": {"dopant": "Dy", "codopant": null, "share": 50, "cations": 4}, "added_cations_1e14_per_cm2": {"Dy": 3.63}, "method": "Learned potentials made this structure. NEP89 quenched the two films, and PET-MAD relaxed them, and then, with every mass set to 25 u, melted the middle of the stack at 5000 K, held it at 3200 K for 4.5 ps, cooled it to 1400 K in 9 ps and then to 100 K, and relaxed it. r²SCAN in our DFT code at 500 eV (PAW, Γ point, dipole correction) then relaxed it for up to 12 steps, towards 0.12 eV/Å. Atoms tagged 0 stayed where the potentials put them, and those tagged 2 moved as one body. The undoped stacks' and crystalline oxides' values were calculated beforehand in our DFT code, with the same PAW files. A threshold shift is the vacuum step of a blank, which is the same stack with a layer of HfO₂, less this stack's. The learned potential is poor for open 4f shells, so it melted Y in place of Dy, and only the DFT relaxation tells the two apart. There Dy is trivalent, with its 4f electrons held in the core, so their levels are left out of the gap. The blank's layer has as many cations as this one. What HSE06 adds to the blank is taken from a blank with eight. No cell was tested for whether bonds still join the silica to the hafnia.", "check_against_measurements": "At this dose the method failed its check. With La, Al and Y, mean shifts from the blank were 0.165 V off, where predicting no shift gives 0.166, though the three came out in the measured order. From the stack with no layer, which wasn't the check's zero, they were 0.05 V off. The measured values were interpolated or scaled from other doses, and the other elements and quantities are unchecked at this one. Measured with Dy alone, in other stacks: about −0.25 V from a 1 nm cap, of which an unknown share reached the interface (Van Elshocht et al., Journal of Vacuum Science and Technology B 27, 209, 2009).", "limits": "There is no silicon channel, gate metal or fixed charge, and the layer was put at the interface by hand. The potentials have no explicit long-range electrostatics. PET-MAD's energies favour large dipoles more than r²SCAN's do, so it probably exaggerates differences between layers. The slab's free faces can set its gap. The melt's height is fixed by an assumed volume for each oxide, which the added thickness mostly repeats.", "note": "This is one small glass. Its step scatters from glass to glass by 0.6 to 1.2 V, depending on the layer, so only the mean of many is a prediction. A state's shares are as our DFT code divides it among the atoms, and another division would give other shares.", "caution": "Some of these results are doubtful; see the notes after them.", "zero_of_the_shifts": "The blank only adds HfO₂ to HfO₂, which should shift nothing, yet its vacuum step lies 0.21 ± 0.05 V from that of the stack with no layer, for an unknown cause. So the zero of these shifts is unsure by about that much, and those from the blank were mostly more negative than the measured ones. This layer's mean shift is negative from the blank and positive from the stack with no layer, so the calculation doesn't show which way it moves a threshold.", "threshold_shift_of_all_cells_V": {"mean": -0.096, "standard_error": 0.072, "cells": 127, "mean_from_the_stack_with_no_layer": 0.116}, "r2SCAN": {"vacuum_step_hafnia_less_silica_eV": -1.349, "slab_gap_eV": 3.857, "highest_filled_state_shares": {"O": 0.95, "Si": 0.04, "Hf": 0.01, "Dy": 0.01}, "lowest_empty_state_shares": {"O": 0.39, "Si": 0.0, "Hf": 0.61, "Dy": 0.0}, "threshold_shift_V": -0.384, "largest_force_left_eV_per_angstrom": 0.068, "dopants": {"Dy": {"effective_coordination_number": 4.9, "oxygen_bond_angstrom": 2.225, "share_of_its_oxygens_on_Si": 0.61, "share_of_its_oxygens_on_Hf": 0.5}}, "Si_O_Si_bridges": 42, "oxygens_on_one_Si": 12, "O_O_bonds": 0}, "structure_from_the_learned_potentials": {"cell_angstrom": [10.5, 10.5, 28.0], "elements": "O O O O Si O O Si Si Si O O Si O O O O Si Si O O O O O Si Si O Si O O O O O Si Si Si O Si Si Si Si O O O O O O Si O O O O O O O O O O Si Si Si O O Si O O Si O O O Si O O O O O Hf O O Hf O O O O Hf O O O O O O O Hf O Hf O Hf O O Hf O O Hf Hf Hf Hf O Hf Hf O O Hf O O Hf O O O O O O Hf Hf O Hf O O O O O Hf Hf Hf O O Hf O Hf O O Hf O O O O O Dy Dy Dy O Dy O O O", "tags": "1011010000011000100100010110010101111111100011011001010111101110100100012111122221221221111122111222111211122112121221212111211212122222122112221111111111", "positions_angstrom": [[2.675, 6.896, 10.23], [8.428, 9.501, 7.483], [1.385, 2.708, 9.526], [1.637, 6.061, 14.064], [6.46, 1.243, 6.006], [7.956, 7.076, 11.975], [7.334, 5.438, 5.723], [0.918, 10.482, 6.521], [5.293, 10.36, 8.251], [8.407, 6.592, 6.182], [3.147, 2.494, 6.09], [10.088, 2.703, 11.243], [6.929, 7.973, 11.151], [2.041, 4.934, 6.06], [6.105, 4.55, 7.973], [6.341, 0.931, 7.599], [5.244, 10.288, 9.85], [0.314, 2.493, 8.333], [7.405, 8.448, 8.178], [1.871, 9.832, 10.458], [0.814, 1.424, 7.243], [8.409, 8.034, 5.351], [5.873, 8.886, 7.79], [4.653, 5.19, 10.144], [0.693, 5.272, 6.927], [5.278, 10.257, 11.448], [5.413, 1.246, 11.973], [3.574, 0.929, 6.135], [9.287, 2.164, 8.726], [5.408, 2.775, 9.771], [3.861, 0.274, 7.61], [6.508, 9.315, 12.092], [2.281, 0.068, 5.623], [0.599, 9.493, 9.447], [1.79, 7.632, 14.326], [0.932, 3.632, 10.806], [6.477, 6.453, 13.984], [1.141, 6.542, 9.719], [9.223, 1.628, 10.279], [8.019, 6.633, 13.6], [2.311, 9.733, 12.032], [7.872, 6.982, 7.674], [10.147, 10.115, 5.572], [5.003, 0.852, 5.336], [0.456, 5.79, 16.824], [0.267, 7.934, 9.843], [0.218, 3.897, 7.592], [6.218, 2.474, 11.191], [2.035, 0.605, 12.812], [9.927, 5.966, 6.156], [1.153, 6.205, 8.155], [5.384, 7.455, 10.914], [7.592, 0.254, 5.346], [1.863, 8.417, 12.848], [3.555, 4.084, 8.1], [7.69, 1.756, 10.817], [3.895, 6.103, 12.471], [5.995, 3.663, 12.202], [2.138, 1.272, 14.33], [6.264, 4.364, 6.341], [4.072, 6.432, 10.917], [9.961, 0.112, 10.025], [0.5, 5.202, 10.416], [4.898, 4.13, 9.014], [0.799, 0.802, 15.114], [6.743, 2.852, 5.892], [3.355, 4.049, 6.474], [1.995, 3.831, 11.948], [0.94, 9.397, 7.725], [4.732, 4.597, 5.786], [8.635, 9.6, 5.874], [7.572, 8.477, 9.781], [4.255, 9.593, 20.848], [8.206, 9.454, 16.842], [5.765, 4.574, 18.246], [8.177, 4.345, 19.049], [7.431, 9.609, 15.036], [7.024, 0.847, 22.608], [1.726, 9.592, 20.642], [0.484, 2.594, 22.23], [7.023, 7.849, 22.62], [3.527, 0.806, 15.052], [7.023, 4.342, 22.614], [4.58, 4.348, 22.656], [1.701, 6.125, 18.422], [4.58, 7.842, 22.659], [4.259, 2.596, 20.843], [5.812, 7.589, 17.914], [7.689, 0.816, 18.993], [8.322, 2.651, 17.122], [2.204, 2.867, 14.198], [0.705, 8.332, 15.237], [5.728, 2.594, 22.237], [9.502, 9.593, 20.851], [6.917, 2.687, 18.499], [5.182, 10.012, 17.764], [4.143, 4.213, 17.083], [4.581, 0.846, 22.659], [6.974, 6.102, 20.659], [5.727, 9.593, 22.24], [10.374, 3.237, 15.87], [8.121, 7.852, 19.074], [3.86, 0.892, 17.008], [0.478, 6.094, 22.233], [9.739, 1.356, 16.155], [9.491, 4.4, 17.305], [8.33, 0.831, 14.857], [3.14, 7.844, 21.128], [5.723, 6.095, 22.24], [3.288, 7.819, 15.034], [2.697, 9.63, 17.005], [8.387, 7.846, 21.141], [8.237, 5.951, 16.968], [6.973, 9.595, 20.655], [4.096, 8.142, 16.959], [4.257, 6.096, 20.84], [9.836, 4.348, 22.661], [5.584, 8.989, 15.334], [1.777, 7.847, 22.606], [2.849, 0.881, 18.992], [9.503, 6.097, 20.847], [1.543, 2.575, 18.593], [1.49, 9.6, 18.562], [0.442, 7.953, 18.308], [3.143, 4.345, 21.125], [0.355, 0.887, 17.991], [2.725, 2.662, 17.008], [1.73, 2.596, 20.642], [2.934, 7.941, 18.957], [1.777, 4.341, 22.599], [6.964, 9.466, 18.506], [3.145, 0.844, 21.125], [8.391, 4.346, 21.14], [9.836, 0.845, 22.659], [9.506, 2.598, 20.847], [0.482, 9.592, 22.232], [0.35, 4.185, 18.747], [8.394, 0.845, 21.137], [1.776, 0.842, 22.596], [2.878, 4.331, 18.983], [7.014, 6.134, 18.537], [1.727, 6.1, 20.646], [9.834, 7.842, 22.664], [6.979, 2.6, 20.653], [3.33, 6.171, 17.184], [8.461, 8.063, 14.399], [0.522, 4.352, 13.979], [9.704, 7.594, 16.458], [4.881, 7.749, 13.594], [9.133, 5.547, 13.946], [4.005, 3.997, 13.212], [5.298, 2.265, 17.392], [4.494, 4.384, 15.232], [3.972, 9.521, 12.067]]}, "structure_after_r2SCAN": {"cell_angstrom": [10.5, 10.5, 28.0], "elements": "O O O O Si O O Si Si Si O O Si O O O O Si Si O O O O O Si Si O Si O O O O O Si Si Si O Si Si Si Si O O O O O O Si O O O O O O O O O O Si Si Si O O Si O O Si O O O Si O O O O O Hf O O Hf O O O O Hf O O O O O O O Hf O Hf O Hf O O Hf O O Hf Hf Hf Hf O Hf Hf O O Hf O O Hf O O O O O O Hf Hf O Hf O O O O O Hf Hf Hf O O Hf O Hf O O Hf O O O O O Dy Dy Dy O Dy O O O", "tags": "1011010000011000100100010110010101111111100011011001010111101110100100012111122221221221111122111222111211122112121221212111211212122222122112221111111111", "positions_angstrom": [[2.557, 6.898, 10.216], [8.428, 9.501, 7.483], [1.353, 2.729, 9.545], [1.26, 6.178, 13.938], [6.46, 1.243, 6.006], [7.782, 7.012, 11.924], [7.334, 5.438, 5.723], [0.918, 10.482, 6.521], [5.293, 10.36, 8.251], [8.407, 6.592, 6.182], [3.147, 2.494, 6.09], [9.996, 2.729, 11.221], [6.781, 7.956, 11.133], [2.041, 4.934, 6.06], [6.105, 4.55, 7.973], [6.341, 0.931, 7.599], [5.203, 10.297, 9.847], [0.314, 2.493, 8.333], [7.405, 8.448, 8.178], [1.802, 9.845, 10.408], [0.814, 1.424, 7.243], [8.409, 8.034, 5.351], [5.873, 8.886, 7.79], [4.589, 5.185, 10.139], [0.693, 5.272, 6.927], [5.187, 10.268, 11.442], [5.352, 1.248, 11.975], [3.574, 0.929, 6.135], [9.287, 2.164, 8.726], [5.386, 2.778, 9.776], [3.861, 0.274, 7.61], [6.378, 9.293, 12.101], [2.281, 0.068, 5.623], [0.529, 9.499, 9.42], [1.489, 7.718, 14.281], [0.819, 3.675, 10.772], [6.187, 6.459, 13.861], [1.031, 6.558, 9.705], [9.161, 1.623, 10.266], [7.752, 6.57, 13.544], [2.193, 9.817, 11.989], [7.872, 6.982, 7.674], [10.147, 10.115, 5.572], [5.003, 0.852, 5.336], [0.13, 5.856, 16.763], [0.159, 7.947, 9.806], [0.218, 3.897, 7.592], [6.17, 2.476, 11.209], [1.917, 0.725, 12.699], [9.927, 5.966, 6.156], [1.153, 6.205, 8.155], [5.22, 7.487, 10.887], [7.592, 0.254, 5.346], [1.7, 8.538, 12.832], [3.555, 4.084, 8.1], [7.63, 1.739, 10.81], [3.709, 6.087, 12.429], [5.924, 3.659, 12.221], [1.97, 1.367, 14.234], [6.264, 4.364, 6.341], [3.946, 6.419, 10.886], [9.888, 0.104, 10.014], [0.339, 5.224, 10.363], [4.898, 4.13, 9.014], [0.596, 0.909, 14.954], [6.743, 2.852, 5.892], [3.355, 4.049, 6.474], [1.838, 3.928, 11.936], [0.94, 9.397, 7.725], [4.732, 4.597, 5.786], [8.635, 9.6, 5.874], [7.486, 8.472, 9.79], [3.876, 9.622, 20.744], [7.866, 9.481, 16.716], [5.44, 4.587, 18.197], [7.863, 4.376, 18.917], [7.178, 9.592, 14.867], [6.645, 0.875, 22.504], [1.347, 9.62, 20.538], [0.105, 2.622, 22.126], [6.645, 7.878, 22.516], [3.324, 0.837, 14.976], [6.645, 4.371, 22.51], [4.202, 4.376, 22.552], [1.368, 6.168, 18.332], [4.201, 7.87, 22.555], [3.88, 2.624, 20.739], [5.49, 7.599, 17.818], [7.372, 0.835, 18.898], [8.052, 2.636, 16.995], [2.074, 2.962, 14.154], [0.399, 8.419, 15.188], [5.35, 2.622, 22.133], [9.123, 9.621, 20.747], [6.642, 2.708, 18.382], [4.841, 10.009, 17.706], [3.835, 4.236, 17.03], [4.203, 0.874, 22.555], [6.596, 6.131, 20.555], [5.348, 9.622, 22.136], [10.037, 3.313, 15.63], [7.792, 7.87, 18.963], [3.566, 0.916, 16.944], [0.1, 6.122, 22.129], [9.484, 1.412, 15.949], [9.16, 4.429, 17.103], [8.124, 0.791, 14.663], [2.762, 7.872, 21.024], [5.344, 6.123, 22.136], [2.992, 7.813, 15.002], [2.38, 9.669, 16.905], [8.009, 7.874, 21.037], [7.897, 5.982, 16.827], [6.595, 9.624, 20.551], [3.764, 8.158, 16.915], [3.879, 6.124, 20.736], [9.457, 4.376, 22.557], [5.337, 9.021, 15.234], [1.398, 7.875, 22.502], [2.508, 0.9, 18.899], [9.125, 6.126, 20.743], [1.211, 2.596, 18.486], [1.155, 9.655, 18.444], [0.105, 8.012, 18.241], [2.765, 4.373, 21.021], [0.051, 0.918, 17.808], [2.429, 2.684, 16.922], [1.352, 2.625, 20.538], [2.591, 7.974, 18.852], [1.398, 4.369, 22.495], [6.648, 9.487, 18.387], [2.767, 0.872, 21.021], [8.013, 4.374, 21.036], [9.458, 0.874, 22.555], [9.128, 2.626, 20.743], [0.103, 9.62, 22.128], [-0.029, 4.132, 18.567], [8.015, 0.874, 21.033], [1.398, 0.87, 22.492], [2.508, 4.357, 18.895], [6.698, 6.15, 18.42], [1.349, 6.129, 20.542], [9.456, 7.87, 22.56], [6.6, 2.628, 20.549], [3.0, 6.18, 17.13], [8.2, 7.994, 14.352], [0.293, 4.382, 13.775], [9.376, 7.647, 16.409], [4.588, 7.79, 13.544], [8.83, 5.453, 13.882], [3.91, 4.023, 13.202], [5.012, 2.283, 17.306], [4.303, 4.472, 15.216], [3.848, 9.579, 12.045]]}, "notes_on_the_results": {"known_limit": "Where our DFT code holds a lanthanide's 4f shell in the core, it uses pslibrary's PAW files with an added f projector. That projector was set by agreement with VASP, so a repeat in VASP isn't wholly independent. "}, "run_times": ["melt and quench of 2 cells with the learned potential PET-MAD, 64 runs (154 atoms): 2,453 to 8,651 s each on 4 vCPUs (AMD EPYC, Intel Xeon).", "r²SCAN relaxation in our DFT code, 128 runs (154 atoms): 119 to 1,497 s each on 16 vCPUs (AMD EPYC, Intel Xeon).", "HSE06 single point in our DFT code, 4 runs (154 atoms): 420 to 805 s each on 16 vCPUs (AMD EPYC, Intel Xeon)."]}